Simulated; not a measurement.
{"formula": "W3FeB3", "space_group": "Cmcm", "property": "plasma frequency and Fermi velocity", "method": {"name": "r²SCAN", "program": "The DFT code and BoltzTraP2 26.3.1", "known_error": "In our tests on 28 metals, its plasma frequencies missed the measured ones by 13% in the median and were mostly too high, most of all in the magnets Fe and FeSn, at 1.7 and 2.6 times the measured."}, "notes": ["BoltzTraP2 interpolated the bands from 1730 irreducible k-points. The sums over the Fermi surface are at 300 K, without spin–orbit coupling. The plasma frequency is Drude's, unscreened. All electrons are taken to have one mean free path λ, which isn't calculated. Correlations that make electrons heavier are left out.", "These are the figures of the magnetic order that is given, and can change much with that order.", "The remaining notes are on the crystal's structure and ground state.", "r²SCAN puts the magnetic metals Cr, Fe and Co too low in energy beside many of their compounds, so one that has been made can seem unstable, most of all where that element is among its competing phases.", "r²SCAN can give a metal moments that are too large, or that the real one lacks, and can choose the wrong order."], "values": {"plasma_frequency_eV": 4.0, "rms_fermi_velocity_1e5_m_per_s": 4.18, "resistivity_times_mean_free_path_1e-16_ohm_m2": 14.0, "lowest_plasma_frequency_eV": 3.61, "highest_plasma_frequency_eV": 4.26, "resistivity_times_mean_free_path_along_best_axis_1e-16_ohm_m2": 12.7, "resistivity_times_mean_free_path_along_worst_axis_1e-16_ohm_m2": 16.3, "spin_polarisation_of_current_percent": -16}, "structure": {"cell": {"a": 3.135, "b": 8.494, "c": 10.868}, "sites": [["W", "4c", 0, 0.0036, 0.25], ["W", "8f", 0, 0.2915, 0.1075], ["Fe", "4a", 0, 0, 0], ["B", "4c", 0, 0.7114, 0.25], ["B", "8f", 0, 0.4089, 0.6059]], "relaxed_in": "r²SCAN", "starting_structure": "a guess, made by putting other elements into another crystal's structure, and relaxing or resizing it with learned potentials"}, "ground_state": {"method": "r²SCAN", "program": "dft", "energy_above_hull_meV_per_atom": 5, "magnetic_order": "ferromagnetic"}, "notes_on_the_results": {"notes": ["The plasma frequency is 4.26 eV along c, 4.08 along a and 3.61 along b, with a root mean square of 4.00.", "The resistivity times λ is 12.7 × 10⁻¹⁶ Ω m² along c, 13.4 along a and 16.3 along b, with a harmonic mean of 14.0.", "The mean plasma frequency is 2.59 eV for the majority spin and 3.04 eV for the minority spin, which add in squares. In these sums the two spins have 0.14 and 0.22 states per eV and atom, with root-mean-square velocities of 4.29 and 4.11 × 10⁵ m/s. With one relaxation time, the current's spin polarisation is 16%, in favour of the minority spin."]}, "run_times": {"this_property": ["r²SCAN single point with band energies, 10 runs (14 atoms, 768 k-points, spin-polarised): from 24 s (bands at 96 k-points) to 45 s (bands at 577 k-points) on 16 vCPUs (AMD EPYC), summing to 6.2 min.", "BoltzTraP2, band interpolation and Boltzmann transport, 4 runs (14 atoms): from 8 s (18 bands, 96 irreducible k-points) to 33 s (19 bands, 1,730 irreducible k-points) on 4 vCPUs (AMD EPYC), summing to 62 s.", "Together these used 1.7 vCPU-hours."]}}